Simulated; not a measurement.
{"formula": "C4H13Cl2N5O2", "space_group": "C2/c", "property": "effective masses", "method": {"name": "r²SCAN+rVV10 without spin–orbit coupling or phonons, as the bare bands' conductivity masses, averaged over each edge's carriers at 300 K", "program": "The DFT code and BoltzTraP2 26.3.1"}, "notes": ["A carrier's mass is the harmonic mean over directions.", "The distance to the next band is the least at one k-point, among the states within 0.1 eV of the edge.", "A density-of-states mass gives the effective density of states at 300 K, and can lie under the conductivity mass where a band isn't parabolic.", "Coordinates of k are in the reciprocal axes of the conventional cell.", "The remaining notes are on the crystal's structure and ground state.", "In a crystal of molecules, the gap in r²SCAN+rVV10 was typically 35 to 45% narrower than by G₀W₀ in our tests."], "values": {"electron_mass_mₑ": 7.5, "electron_masses_by_direction_mₑ": {"at 5° from the normal to the ab plane": 4.7, "along b": 9.8, "at 5° from a": 12}, "electron_density_of_states_mass_mₑ": 11, "effective_density_of_conduction_states_at_300_K_per_cm3": 9.1e+20, "conduction_bottom_at": "zone-boundary point k = (0.5, 0.5, −0.5)", "distance_to_the_next_conduction_band_eV": 0.0, "hole_mass_mₑ": 5.5, "hole_masses_by_direction_mₑ": {"at 6° from the normal to the ab plane": 3.7, "at 6° from a": 5.8, "along b": 9.5}, "hole_density_of_states_mass_mₑ": 4.9, "effective_density_of_valence_states_at_300_K_per_cm3": 2.7e+20, "valence_top_at": "zone-boundary point k = (1, 0, 0)", "distance_to_the_next_valence_band_eV": 0.08}, "structure": {"cell": {"a": 13.697, "b": 8.398, "c": 9.258, "beta": 109.71}, "sites": [["C", "4e", 0, 0.0106, 0.25], ["C", "4e", 0, 0.6804, 0.25], ["C", "8f", 0.0596, 0.2351, 0.8785], ["H", "4e", 0, 0.5519, 0.25], ["H", "8f", 0.0463, 0.2299, 0.3434], ["H", "8f", 0.1058, 0.0112, 0.9693], ["H", "8f", 0.1252, 0.4211, 0.0183], ["H", "8f", 0.1648, 0.2316, 0.0949], ["H", "8f", 0.1594, 0.2955, 0.5712], ["H", "8f", 0.183, 0.3807, 0.4371], ["O", "8f", 0.1275, 0.3606, 0.4802], ["N", "4e", 0, 0.1664, 0.25], ["N", "8f", 0.0561, 0.0715, 0.8751], ["N", "8f", 0.1196, 0.3002, 0.0082], ["Cl", "8f", 0.2154, 0.053, 0.6773]], "relaxed_in": "r²SCAN+rVV10", "starting_structure": "a measured one from the Crystallography Open Database"}, "ground_state": {"method": "r²SCAN+rVV10", "program": "dft", "energy_above_hull_meV_per_atom": 75, "magnetic_order": "none"}, "notes_on_the_results": {"notes": ["The remaining notes are on the crystal's structure and ground state.", "Its volume ends 5% smaller than in the measured structure from which it began. The calculation leaves out thermal and zero-point expansion."], "on_the_method": {"known_error": "We have no test on crystals of molecules or on bands as narrow as its electrons' and holes', whose masses depend strongly on the functional, and whose real carriers often hop as small polarons."}}, "run_times": {"this_property": ["r²SCAN+rVV10 single point with band energies, 7 runs (52 atoms, 24 k-points): from 7 s (bands at 1 k-point) to 35 s (bands at 320 k-points) on 16 vCPUs (AMD EPYC), summing to 2.2 min.", "BoltzTraP2, band interpolation and Boltzmann transport (52 atoms, 6 bands, 451 irreducible k-points): 12 s on 4 vCPUs (Intel Xeon).", "Together these used 37 vCPU-minutes."]}}